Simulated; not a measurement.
{"formula": "CaPbLa2O6", "space_group": "R3", "property": "orbital make-up of the electronic states", "method": {"name": "r²SCAN, with Löwdin's projections of the states", "program": "our DFT code", "known_error": "In our tests on 61 crystals, our DFT code and VASP agreed within 0.05 eV on a centre and 1 point on a share nine times in ten, but another choice of orbitals often changes a share by 10 to 60% of itself, and typically moves a centre by 0.1 eV, or by 0.3 for an early metal's d and 0.7 for a metal's p."}, "notes": ["Our DFT code projects the states on free atoms' orbitals, made orthogonal by Löwdin's method, and our own script averages over energy, so counts and shares are approximate.", "A shell's centre is the mean energy of the middle 80% of its filled states, over all its element's atoms, and its marks are the means around their 10% and 90% points. Its count includes its share of the bonds, so a formally empty shell has one too.", "What a shell has below the lowest energy that is counted, as in the 2s bands of N, O and F, is left out, so its count can be short.", "Energies are from the valence-band top, and states are counted down to −12 eV, or −17 for Pb 6s. A shell may have gaps between its marks, so its centre is a mean and needn't be a level. Weight in a distant band can pull a mark far out, and the centre too.", "The shares of the highest filled and the lowest empty state are means over any states that are degenerate with them. Those within 0.3 eV can differ, since a flatter band nearby can outweigh that state.", "The rest of the states lies in shells that aren't named, such as most elements' outer s, or in no orbital, as between the atoms. Most metals' empty p shells aren't projected on, so their neighbours' counts and shares take in part of that weight.", "The empty d shell of Ca is projected on for the shares, and not for the counts.", "The d shells of Ca and La are wide enough to take in part of the neighbours' states, so their weight in the filled states can be too high.", "The f shell of La is empty in the free atom, so its count is mixed in from other states, and its weight in the filled states depends much on the projection.", "These states are calculated without spin–orbit coupling, which would split Pb 6p.", "The remaining notes are on the crystal's structure and ground state.", "The gap in r²SCAN is typically 20 to 30% too narrow, by our tests."], "structure": {"cell": {"a": 5.99, "c": 14.969}, "sites": [["Ca", "3a", 0, 0, 0], ["Pb", "3a", 0, 0, 0.4961], ["La", "3a", 0, 0, 0.2722], ["La", "3a", 0, 0, 0.7702], ["O", "9b", 0.0598, 0.3449, 0.5638], ["O", "9b", 0.0675, 0.6957, 0.0663]], "relaxed_in": "r²SCAN", "starting_structure": "a calculated one from the Alexandria database"}, "values": {"filled_shells": {"Pb 6s": {"electrons_per_atom": 0.9, "centre_eV": -6.41, "lower_mark_eV": -7.1, "upper_mark_eV": -6.3}, "Pb 6p": {"electrons_per_atom": 0.9, "centre_eV": -2.88, "lower_mark_eV": -3.2, "upper_mark_eV": -2.0}, "La 5d": {"electrons_per_atom": 1.2, "centre_eV": -1.82, "lower_mark_eV": -3.3, "upper_mark_eV": -0.7}, "La 4f": {"electrons_per_atom": 0.2, "centre_eV": -1.05, "lower_mark_eV": -2.5, "upper_mark_eV": -0.3}, "O 2p": {"electrons_per_atom": 4.9, "centre_eV": -1.28, "lower_mark_eV": -3.0, "upper_mark_eV": -0.3}}, "shares_within_0.3_eV_of_the_valence_band_top_percent": {"O 2p": 92, "La 5d": 1, "La 4f": 1, "Ca 3d": 1, "the rest": 4}, "shares_within_0.3_eV_of_the_conduction_band_bottom_percent": {"O 2p": 37, "Pb 6s": 27, "La 5d": 7, "La 4f": 2, "Pb 6p": 1, "the rest": 25}, "shares_of_the_highest_filled_state_percent": {"O 2p": 93, "La 4f": 1, "La 5d": 1, "Ca 3d": 1, "the rest": 4}, "shares_of_the_lowest_empty_state_percent": {"O 2p": 35, "Pb 6s": 24, "La 5d": 6, "La 4f": 1, "Pb 6p": 1, "the rest": 33}}, "ground_state": {"method": "r²SCAN", "program": "our DFT code", "energy_above_hull_meV_per_atom": 41, "magnetic_order": "none"}, "run_times": {"this_property": ["Our DFT code, r²SCAN single point with density of states, 2 runs (10 atoms, 5×5×5 k-mesh, 12×12×12 k-mesh for the density of states): 32 s to 1.9 min each on 16 vCPUs (Intel Xeon).", "Of these, the runs added for the analysis of the shells (methods run: r²SCAN) used 8.5 vCPU-minutes.", "Of these, the runs added for the analysis of the band edges (methods run: r²SCAN) used 30 vCPU-minutes.", "A calculation may also rest on runs that weren't added for it."]}}